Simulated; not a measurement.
{"formula": "InPO3", "space_group": "P-42_1c", "property": "refractive index and optical absorption", "method": {"name": "r²SCAN+rVV10 by independent particles, moved to HSE06's gap, without excitons, local fields, phonons or spin–orbit coupling", "program": "dft", "known_error": "In our tests on 54 crystals with direct gaps over 1.2 eV, it missed the refractive index measured below the gap by 3% on average, while Abbe numbers were about a quarter too high, and absorption near the edge was often only half the measured."}, "notes": ["The onsets share the error of HSE06's gap. In our tests on 31 oxides and halides of Zn, Cd, Ga, In, Ge, Sn or Sb, HSE06's gap was nearly always narrower than the measured one, by 0.55 eV on average.", "Coordinates of k are in the reciprocal axes of the conventional cell.", "The remaining notes are on the crystal's structure and ground state.", "The gap of an oxide of Zn, Cd, In or tetravalent Sn in r²SCAN+rVV10 is often half the real one."], "caution": "The crystal's structure or ground state is in some doubt; see the notes after the results.", "values": {"refractive_index_at_long_wavelengths": 1.98, "electronic_permittivity": 3.91, "refractive_index_at_589_nm": 2.08, "refractive_index_at_589_nm_by_polarisation": {"across c": 2.09, "along c": 2.04}, "birefringence_at_long_wavelengths": 0.024, "birefringence_at_589_nm": 0.052, "abbe_number": 12, "onset_of_direct_absorption_at_1_per_μm_eV": 2.99, "onset_above_band_gap_eV": 0.09, "onset_of_direct_absorption_at_10_per_μm_eV": 3.59, "direct_absorption_at_589_nm_per_μm": 0, "efficiency_of_an_ideal_solar_cell_0.5_μm_thick_by_direct_absorption_percent": 4.4}, "structure": {"cell": {"a": 7.487, "c": 11.159}, "sites": [["In", "4c", 0, 0, 0.1682], ["In", "4d", 0, 0.5, 0.2115], ["P", "8e", 0.1529, 0.2223, 0.4709], ["O", "8e", 0.0563, 0.8059, 0.4417], ["O", "8e", 0.1128, 0.3181, 0.0435], ["O", "8e", 0.2007, 0.7539, 0.6463]], "relaxed_in": "r²SCAN+rVV10", "starting_structure": "a calculated one from the Alexandria database"}, "ground_state": {"method": "r²SCAN+rVV10", "program": "dft", "energy_above_hull_meV_per_atom": 182, "magnetic_order": "none"}, "notes_on_the_results": {"notes": ["Every transition is moved up by 0.58 eV, which makes the least direct gap 2.98 eV, as in HSE06. The band gap in HSE06 is 2.89 eV, and without phonons nothing is absorbed between the two.", "The transition across r²SCAN+rVV10's least direct gap, at a point near k = (0.09, 0.08, 0), is weak: its Kane energy 2|p|²/m is 0.56 eV, as a mean over polarisations (0.84 across c and 0.00 along c). The first transition at that point whose mean Kane energy is 1 eV or more lies 0.34 eV higher.", "Some polarisation reaches 1 per μm at 2.98 eV, and at 3.09 eV all of them do, a spread of 0.12 eV. By axis, it is first reached at 2.98 eV across c and 3.09 eV along c.", "Up to 10 eV, the mean ε₂, smoothed by 0.1 eV, has peaks of 6.4 at 4.9 eV and 4.3 at 6.4 eV.", "Sunlight (AM1.5G) offers 2.5 mA/cm² above the band gap of 2.89 eV, of which a film 500 nm thick on a mirror, with no reflection at its front, absorbs 1.9 by direct transitions. With only the radiative loss of a perfect absorber with that gap, a film's efficiency would be 4.4%.", "The remaining notes are on the crystal's structure and ground state.", "The crystal's strongest bonds, judged by their lengths, formed layers before its relaxation, and now form a three-dimensional network."]}, "run_times": {"this_property": ["HSE06 single point with band energies (40 atoms, 18 k-points, bands at 6 k-points): 97 s on 16 vCPUs (Intel Xeon).", "r²SCAN+rVV10 single point with independent-particle optics (40 atoms, 36 k-points, 18-point k-mesh for the optics, 273 bands, k·p interpolation between the k-points): 64 s on 16 vCPUs (Intel Xeon).", "r²SCAN+rVV10 single point with independent-particle optics (40 atoms, 36 k-points, 1 k-point for the optics, 59 empty bands): 44 s on 16 vCPUs (Intel Xeon).", "Together these used 55 vCPU-minutes."]}}